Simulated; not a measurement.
{"formula": "Cu4GeS4", "space_group": "P2_1/c", "property": "band gap", "method": {"name": "HSE06, without phonons or spin–orbit coupling, but for the values that name the coupling", "program": "dft", "known_error": "In our tests on 80 compounds of Cu or Ag, HSE06 missed the measured gap by 0.35 eV on average, and was usually too narrow."}, "values": {"band_gap_eV": 1.38, "gap_type": "direct", "valence_top_at": "Γ", "conduction_bottom_at": "Γ", "least_direct_gap_eV": 1.38, "band_gap_with_spin_orbit_eV": 1.37}, "structure": {"cell": {"a": 9.756, "b": 13.091, "c": 9.962, "beta": 100.54}, "sites": [["Cu", "4e", 0.0667, 0.1591, 0.0687], ["Cu", "4e", 0.1668, 0.1371, 0.4253], ["Cu", "4e", 0.1817, 0.6564, 0.1787], ["Cu", "4e", 0.2347, 0.5889, 0.4955], ["Cu", "4e", 0.3011, 0.1581, 0.8187], ["Cu", "4e", 0.3402, 0.6825, 0.7208], ["Cu", "4e", 0.3867, 0.0469, 0.5295], ["Cu", "4e", 0.417, 0.6859, 0.9877], ["Ge", "4e", 0.0514, 0.5871, 0.8081], ["Ge", "4e", 0.4389, 0.0873, 0.1828], ["S", "4e", 0.0036, 0.0772, 0.2524], ["S", "4e", 0.1061, 0.6743, 0.6258], ["S", "4e", 0.127, 0.1751, 0.6334], ["S", "4e", 0.2339, 0.5844, 0.9891], ["S", "4e", 0.2576, 0.0825, 0.0093], ["S", "4e", 0.3688, 0.6701, 0.3626], ["S", "4e", 0.3813, 0.1746, 0.3652], ["S", "4e", 0.4868, 0.0711, 0.7474]], "relaxed_in": "r²SCAN", "starting_structure": "a calculated one from the Materials Project"}, "ground_state": {"method": "r²SCAN", "program": "dft", "energy_above_hull_meV_per_atom": 55, "band_gap_eV": 0.55, "magnetic_order": "none"}, "notes_on_the_results": {"notes": ["The gap with spin–orbit coupling is HSE06's, less the 0.01 eV that the coupling takes from the gap in r²SCAN on this structure."]}, "run_times": {"this_property": ["HSE06 single point with band energies (72 atoms, 4 k-points, bands at 1 k-point): 59 s on 32 vCPUs (AMD EPYC).", "r²SCAN+SOC single point with band energies (72 atoms, 12 k-points, with a search for the band edges over many further k-points): 1.7 min on 16 vCPUs (AMD EPYC).", "Together these used 58 vCPU-minutes.", "Of these, the runs added for a study of the band edges with spin–orbit coupling (methods run: r²SCAN+SOC) used 27 vCPU-minutes.", "A calculation may also rest on runs that weren't added for it."]}}